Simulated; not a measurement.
{"formula": "CaNbGe3", "space_group": "P6_3/mmc", "property": "orbital make-up of the electronic states", "method": {"name": "r²SCAN, with Löwdin's projections of the states", "program": "our DFT code", "known_error": "In our tests on 61 crystals, our DFT code and VASP agreed within 0.05 eV on a centre and 1 point on a share nine times in ten, but another choice of orbitals often changes a share by 10 to 60% of itself, and typically moves a centre by 0.1 eV, or by 0.3 for an early metal's d and 0.7 for a metal's p."}, "notes": ["Our DFT code projects the states on free atoms' orbitals, made orthogonal by Löwdin's method, and our own script averages over energy, so counts and shares are approximate.", "A shell's centre is the mean energy of the middle 80% of its filled states, over all its element's atoms, and its marks are the means around their 10% and 90% points. Its count includes its share of the bonds, so a formally empty shell has one too.", "Energies are from the Fermi level, and states are counted down to −17 eV. A shell may have gaps between its marks, so its centre is a mean and needn't be a level. Weight in a distant band can pull a mark far out, and the centre too.", "Densities of states are of both spins, and are converged to about 5%, except beside narrow peaks and in dips. Those at the Fermi level are averaged over about 0.1 eV, so beside a steep edge they take in its tail.", "The rest of the states lies in shells that aren't named, such as most elements' outer s, or in no orbital, as between the atoms. Most metals' empty p shells aren't projected on, so their neighbours' counts and shares take in part of that weight.", "The empty d shell of Ca is projected on for the shares, and not for the counts.", "The d shell of Ca is wide enough to take in part of the neighbours' states, so its weight at the Fermi level can be too high."], "values": {"filled_shells": {"Nb 4d": {"electrons_per_atom": 4.4, "centre_eV": -2.51, "lower_mark_eV": -6.3, "upper_mark_eV": -0.9}, "Ge 4s": {"electrons_per_atom": 1.4, "centre_eV": -8.81, "lower_mark_eV": -11.4, "upper_mark_eV": -5.2}, "Ge 4p": {"electrons_per_atom": 3.0, "centre_eV": -3.01, "lower_mark_eV": -7.3, "upper_mark_eV": -1.0}}, "states_at_the_fermi_level_per_eV_per_atom": 0.25, "mean_states_per_eV_per_atom_in_ranges_from_the_fermi_level": {"−1.5 to 0 eV": 0.5, "−0.3 to 0 eV": 0.23, "0 to 0.3 eV": 0.33, "0 to 1.5 eV": 0.38}, "shares_at_the_fermi_level_percent": {"Nb 4d": 48, "Ge 4p": 36, "Ca 3d": 7, "Ge 4s": 5, "the rest": 4}, "states_at_the_fermi_level_per_eV_per_atom_of_its_element": {"Ca 3d": 0.094, "Nb 4d": 0.6, "Ge 4s": 0.021, "Ge 4p": 0.15}}, "structure": {"cell": {"a": 6.302, "c": 5.936}, "sites": [["Ca", "2c", "1/3", "2/3", 0.25], ["Nb", "2a", 0, 0, 0], ["Ge", "6h", 0.7998, 0.5996, 0.25]], "relaxed_in": "r²SCAN", "starting_structure": "a calculated one from the Alexandria database"}, "ground_state": {"method": "r²SCAN", "program": "our DFT code", "energy_above_hull_meV_per_atom": 80, "magnetic_order": "none"}, "notes_on_the_results": {"notes": ["Within 1.5 eV of the Fermi level the density of states, per eV and atom and averaged over about 0.1 eV, is highest (0.94) at −1.15 eV. It stays above half of that from −2.23 to −0.88 eV, which reaches beyond those 1.5 eV. Within 1.5 eV of the Fermi level it is lowest (0.20) at −0.40 eV."]}, "run_times": {"this_property": ["Our DFT code, r²SCAN single point with density of states, 2 runs (10 atoms, 294 k-points, 1,584-point k-mesh for the density of states): 13 to 25 s each on 16 vCPUs.", "Of these, the runs added for the analysis of the shells (methods run: r²SCAN) used 3.5 vCPU-minutes.", "Of these, the runs added for the analysis of the Fermi level (methods run: r²SCAN) used 6.7 vCPU-minutes.", "A calculation may also rest on runs that weren't added for it."]}}